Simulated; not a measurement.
{"formula": "EuPt2H6", "space_group": "P4/mmm", "property": "optical response and colour of a metal", "method": {"name": "r²SCAN", "program": "dft", "known_error": "In our tests on 21 metals, its reflectance near 633 nm missed the measured one by 4 percentage points in the median, but by 19 to 28 in copper, TiN and AuAl₂, and in an earlier test by 38 in VN."}, "notes": ["The spectrum is that of independent particles, without local fields or spin–orbit coupling. The free electrons' damping isn't calculated, but taken as 0.1 eV. The transitions between bands are smeared by 0.1 eV, and their lifetimes, which would smooth peaks and dips, are left out.", "A reflectance is a flat surface's at normal incidence, and the colour is that of its mirror reflection in daylight. They and ε are means over polarisations. The film is free-standing and has that mean ε, and the sunlight is AM1.5G. The sphere is far smaller than the wavelength, and a value for a range is a mean over photon energy. The dip is the lowest clear local minimum from 390 to 750 nm, and its place is only rough.", "These are the figures of the magnetic order that is given, and can change much with that order. The plasma energy and colour can be far off if the moments are false. r²SCAN misplaces the f levels of Eu, so the transitions from or to them are unreliable.", "The lowest plasmon is taken as the first energy at which ε₁ rises through zero with an ε₂ under 2, or under 5 if that zero is sharp. The strongest peak of energy loss can lie far higher.", "The remaining notes are on the crystal's structure and ground state.", "r²SCAN puts Eu's filled 4f levels too high, which narrows the gap of a compound of divalent Eu or closes it, and its volume can be 5% too small.", "r²SCAN can choose the wrong magnetic order in a metal."], "structure": {"cell": {"a": 3.666, "c": 7.076}, "sites": [["Eu", "1a", 0, 0, 0], ["Pt", "2h", 0.5, 0.5, 0.2579], ["H", "1c", 0.5, 0.5, 0], ["H", "1d", 0.5, 0.5, 0.5], ["H", "4i", 0, 0.5, 0.2646]], "relaxed_in": "r²SCAN", "starting_structure": "a calculated one, made by putting other elements into a structure from the Materials Project or the Crystallography Open Database and relaxing it with the learned potential PET-OMat"}, "values": {"unscreened_plasma_energy_of_free_electrons_eV": 5.53, "least_unscreened_plasma_energy_over_polarisations_eV": 5.1, "polarisation_of_plasmon_and_onset": "across c", "lowest_plasmon_eV": 3.06, "interband_onset_eV": null, "width_of_clear_window_above_plasmon_eV": 0.0, "reflectance_percent": {"450 nm": 60, "550 nm": 83, "633 nm": 86, "650 nm": 86}, "permittivity_at_633_nm": {"ε1": -14, "ε2": 4.7}, "dip_in_reflectance": {"wavelength_nm": 390, "reflectance_percent": 21}, "interband_ε2": {"0.5 eV": 199, "0.75 eV": 37, "1 eV": 21, "1.25 eV": 18, "1.5 eV": 10, "2 eV": 4.0, "3 eV": 2.8, "5 eV": 2.4}, "plasmonic_quality_−ε1/ε2_at_633_nm": 3.1, "colour_CIELAB": {"L*": 93, "a*": -5, "b*": 19, "C*": 19}, "sunlight_absorbed_by_an_opaque_piece_percent": 20, "daylight_through_a_10_nm_film_percent": 57, "width_of_hyperbolic_range_eV": 0.0, "absorption_of_a_small_sphere_in_water_um2_per_um3": {"400 to 700 nm": 49, "700 to 1350 nm": 2.2}, "mean_interband_ε2_from_800_to_2500_nm": 38}, "ground_state": {"method": "r²SCAN", "program": "dft", "energy_above_hull_meV_per_atom": 61, "magnetic_order": "antiferromagnetic"}, "notes_on_the_results": {"notes": ["The free electrons' plasma energy is 5.53 eV (5.7 across c and 5.1 along c). The plasmon is given for light polarised across c, where the crystal conducts best. With the transitions between bands, the lowest plasmon lies at 3.06 eV, where that polarisation's ε₁ rises through zero and ε₂, with the free electrons' part, is 3.3. With such a loss a zero counts only if its width is under a fifth of its energy, and this one's width is 0.50 eV. By axis, the lowest plasmons are: 3.06 eV across c and 3.11 eV along c.", "Up to 8 eV, the mean ε₂ of the transitions between bands has local peaks of 250 at 0.4 eV, 7.4 at 3.4 eV and 3.4 at 6.6 eV. For light polarised across c, the ε₂ of the transitions between bands is already over 1 at 0.3 eV, the lowest energy that is looked at, so no onset is given. It is over 1 at the plasmon, so no clear window, in which it would stay under 1, opens there.", "Between 0.5 and 5 eV, a small sphere of it in water absorbs with its most prominent peak at 2.73 eV, where its cross-section for each volume is 132 μm² per μm³ and ε is −3.5 + 1.8i. The sphere's plasmon needs ε₁ near −3.5 and a small ε₂.", "From 4.52 eV to 4.85 eV, ε₁ is negative for one polarisation and positive for another, and that is the widest of several such stretches. But to count as hyperbolic it has to be larger in size than ε₂ in both, and no such range is 0.05 eV wide. Within that stretch it comes nearest at 4.64 eV, where ε is −0.36 + 2.5i across c and 0.17 + 2.9i along c.", "The remaining notes are on the crystal's structure and ground state.", "Spin–orbit coupling takes the ground state's density of states at the Fermi level from 0.27 to 0.34 per eV per atom."]}, "run_times": {"this_property": ["r²SCAN single point with independent-particle optics (18 atoms, 512 k-points, 169 bands, k·p interpolation between the k-points, spin-polarised): 1.8 min on 16 vCPUs (AMD EPYC)."]}}